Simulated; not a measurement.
{"about": "The threshold displacement energy is the least kinetic energy that one atom of a crystal has to be given for a defect to be left behind. It decides which ions and electrons damage the crystal in plasma etching, ion implantation and electron microscopy, and it depends strongly on the direction of the kick.", "case": "Si, bonded to 4 C, in SiC (4H structure), kicked in one direction (about 3° off [1 1 −2 0], 37° from pointing at a bonded neighbour)", "series": ["Displacing Si, bonded to 4 C, in SiC (4H structure), as the kick's direction (indexed in hexagonal axes) changes", "Displacing an atom A, bonded to 4 X, in crystals AX of the 4H structure, with the kick's direction fixed (about 3° off [1 1 −2 0], 37° from pointing at a bonded neighbour), as the crystal changes"], "method": "Born–Oppenheimer molecular dynamics in r²SCAN, in VASP (plane waves to 400 eV, the PAW files Si_GW, C_GW_new, the Γ point alone, no spin, and Gaussian smearing of 0.1 eV), in a cell of 192 atoms at the lattice constants of r²SCAN. One atom of the relaxed crystal is given the kick, and our own velocity Verlet integrator moves the atoms on VASP's forces. Friction on the half of the atoms that lie farthest from the kick stands in for the rest of the crystal. A trajectory ends once every atom is back on a site of its own element, though not necessarily its first one, or once the damage has stopped changing. What is left is then relaxed, and counts as damage if an atom is still out of place and the cell lies over 0.5 eV above the perfect one. The kick is raised in strides of 20%, or more while no atom gets far, and the first stride that leaves damage is halved. Where an atom first went over 1.8 bonds and came back, at under two thirds of the threshold, the kicks 9.5% on either side are tried too. Of this element's two sites, the struck one is that with an atom of the other element 3.15 Å away along c.", "limits": "The nuclei are classical and start at rest, with no thermal or zero-point motion, which would blur the threshold. The electrons stay in their lowest state without spin, so excited states and doping play no part. The cell as a whole is neutral, though a vacancy and an interstitial in it can take opposite charges. Damage counts as lasting if it's still there at the end, however small the barrier to its healing, so much of it may not survive at room temperature. A stronger kick doesn't always leave more damage, and a narrow window of damage can be missed between the kicks that were tried, or below them.", "tests_of_the_method": "The cell's size, the friction and the rules for ending a trajectory were tested without DFT, on 180 thresholds in eight classical models of Si, diamond, SiC, GaN, CdTe, quartz and MgO, against longer runs in cells of about 4,000 atoms with no friction, and with the damage relaxed in both. Of the thresholds for any damage, 60% were the same and 86% within 20%, but 8% differed by over a factor of 1.5, and those for a vacancy and an interstitial did about as well. In the same models a search in steps of 9.5% found a lower window of damage in a tenth of the cases, a median 30% lower. The PAW files' errors at short range are from two free atoms' energy in r²SCAN, in VASP at 400 eV, less that with all electrons, in PySCF. Of 24 relaxed vacancy–interstitial pairs that were drawn at random (in Al2O3, AlN, GaAs, Ge, MgO, Si3N4, SiC, SiGe, SiO2), and run for 0.5 ps at about 250 K, 24 lasted. ", "lab_check": "In tetrahedral semiconductors this method passed its check against measurements. It sets r²SCAN's least threshold for a vacancy and an interstitial, over 10 to 16 directions, against one study's least threshold for each atom, as measured by irradiation with electrons: Si in Si, 10.4 against 12.9 eV (−19%, Loferski and Rappaport, Phys. Rev. 111, 432 (1958)); Ge in Ge, 9.52 against 14.5 eV (−34%, Loferski and Rappaport, Phys. Rev. 111, 432 (1958)); C in diamond, 31.1 against 35 eV (−11%, Phys. Rev. B 14, 3690 (1976)); C in SiC (3C), 18 against 21 eV (−14%, Limoge, C. R. Physique 9, 370 (2008)); As in GaAs, 10.4 against 10 eV (+4%, Barry et al., IEEE Trans. Nucl. Sci. 37, 1726 (1990)); P in InP, 10.4 against 8 eV (+30%, Massarani and Bourgoin, Phys. Rev. B 34, 2470 (1986)); Ga in GaN, 23.7 against 19 eV (+25%, IEEE Trans. Nucl. Sci. (2002)). The median error is 19%, against a pass mark of 25%. Of the 13 pairs whose measured values differ by a factor of 1.5 or more, 11 are in the right order, against a mark of 80%, and the error in their log ratios is 32% of those ratios' size, against a mark of 50%. Our rule for an empty site was changed after InP's first results had been seen. That is 7 of the 14 atoms that were planned, and the rest were left out for their cost and their little use in chips. Indium in InP wasn't among them, as its two measurements disagree (3 to 4 eV, and 6.7), but our 10.4 eV is at least 55% over both, and with 6.7 the pairs' order would just miss its mark. Our damage may be among any element and has to last only a picosecond or less, whereas a measurement is put down to one element, and sees only defects that last far longer.", "crystal_in_r²SCAN": {"name": "SiC (4H structure)", "axes_in_which_directions_are_indexed_Å": {"a": [3.077, 0.0, 0.0], "b": [-1.539, 2.665, 0.0], "c": [0.0, 0.0, 10.075]}, "volume_per_atom_Å³": 10.33, "masses_Da": {"Si": 28.08, "C": 12.01}, "shortest_distance_between_the_supercell's_images_Å": 13.7, "the_struck_atom's_bonds_Å": {"C": [1.88, 1.88, 1.88, 1.89]}, "the_struck_atom's_Bader_charge": 2.74, "mean_Bader_charges": {"Si": 2.74, "C": -2.74}}, "direction": {"name": "about 3° off [1 1 −2 0], 37° from pointing at a bonded neighbour", "unit_vector": [0.454, 0.891, -0.006], "atoms_near_its_line": [{"element": "C", "ahead_Å": 1.49, "aside_Å": 1.15}, {"element": "Si", "ahead_Å": 3.07, "aside_Å": 0.16}, {"element": "C", "ahead_Å": 3.17, "aside_Å": 1.72}, {"element": "C", "ahead_Å": 4.57, "aside_Å": 1.28}]}, "threshold_displacement_energy_in_r²SCAN": {"for_any_lasting_damage": {"eV": 53.8, "between_eV": [51.4, 56.3]}, "for_a_vacancy_and_an_interstitial": {"eV": 53.8, "between_eV": [51.4, 56.3]}, "about": "Each is the middle of the two kicks that it lies between. The second needs an empty site: one that is left over when as many sites as possible are each given an atom of their own, within 0.8 of their shortest bond, or 0.65 for an atom of another element that has a nearer site. The second is usually sought up to three times the first, or 153 eV. The first also counts switched bonds and swapped atoms, if they cost over 0.5 eV. Either counts damage among any of the crystal's elements, and not only the struck one."}, "kicks_tried_in_r²SCAN": [{"kick_eV": 11.9, "outcome": "no damage: the crystal healed", "farthest_move_of_the_struck_atom_Å": 1.32, "most_kinetic_energy_of_another_atom_eV": 2.2, "fs": 105, "steps": 45, "drift_in_energy_as_percent_of_the_kick": 0.1}, {"kick_eV": 14.3, "outcome": "no damage: the crystal healed", "farthest_move_of_the_struck_atom_Å": 1.48, "most_kinetic_energy_of_another_atom_eV": 2.5, "fs": 110, "steps": 49, "drift_in_energy_as_percent_of_the_kick": 0.2}, {"kick_eV": 17.2, "outcome": "no damage: the crystal healed", "farthest_move_of_the_struck_atom_Å": 1.64, "most_kinetic_energy_of_another_atom_eV": 3.2, "fs": 111, "steps": 54, "drift_in_energy_as_percent_of_the_kick": 0.3}, {"kick_eV": 20.6, "outcome": "no damage: the crystal healed", "farthest_move_of_the_struck_atom_Å": 1.8, "most_kinetic_energy_of_another_atom_eV": 3.9, "fs": 137, "steps": 74, "drift_in_energy_as_percent_of_the_kick": 0.0}, {"kick_eV": 24.8, "outcome": "no damage: the crystal healed", "farthest_move_of_the_struck_atom_Å": 1.97, "most_kinetic_energy_of_another_atom_eV": 4.9, "fs": 143, "steps": 84, "drift_in_energy_as_percent_of_the_kick": 0.1}, {"kick_eV": 29.7, "outcome": "no damage: the crystal healed", "farthest_move_of_the_struck_atom_Å": 2.16, "most_kinetic_energy_of_another_atom_eV": 5.9, "fs": 149, "steps": 95, "drift_in_energy_as_percent_of_the_kick": -0.1}, {"kick_eV": 35.7, "outcome": "no damage: the crystal healed", "farthest_move_of_the_struck_atom_Å": 2.4, "most_kinetic_energy_of_another_atom_eV": 8.4, "fs": 158, "steps": 107, "drift_in_energy_as_percent_of_the_kick": -0.1}, {"kick_eV": 42.8, "outcome": "no damage: the crystal healed", "farthest_move_of_the_struck_atom_Å": 2.76, "most_kinetic_energy_of_another_atom_eV": 11.5, "fs": 168, "steps": 96, "drift_in_energy_as_percent_of_the_kick": -0.1}, {"kick_eV": 51.4, "outcome": "no damage: the crystal healed", "farthest_move_of_the_struck_atom_Å": 3.47, "most_kinetic_energy_of_another_atom_eV": 15.5, "fs": 472, "steps": 220, "drift_in_energy_as_percent_of_the_kick": -0.4}, {"kick_eV": 56.3, "outcome": "damage (empty sites: 1 C; atoms between sites or sharing one: 2 C)", "farthest_move_of_the_struck_atom_Å": 4.05, "most_kinetic_energy_of_another_atom_eV": 18.2, "stored_energy_eV": 11.78, "fs": 754, "steps": 310, "drift_in_energy_as_percent_of_the_kick": -0.9}, {"kick_eV": 61.6, "outcome": "damage (empty sites: 1 C; atoms between sites or sharing one: 2 C)", "farthest_move_of_the_struck_atom_Å": 3.87, "most_kinetic_energy_of_another_atom_eV": 20.9, "stored_energy_eV": 12.03, "fs": 541, "steps": 237, "drift_in_energy_as_percent_of_the_kick": -0.6}], "course_of_the_weakest_damaging_kick_in_r²SCAN": {"kick_eV": 56.3, "columns": ["fs", "the struck atom's distance from its site, Å", "its kinetic energy, eV", "the cell's potential energy, eV"], "rows": [[3.44, 0.66, 50.1, 5.95], [5.2, 0.98, 43.66, 10.8], [7.71, 1.39, 35.84, 14.46], [11.21, 1.86, 18.71, 26.4], [16.75, 2.24, 9.14, 23.86], [24.91, 2.57, 5.19, 29.53], [36.87, 3.01, 1.9, 39.28], [55.42, 3.52, 0.7, 43.83], [83.25, 3.65, 0.09, 39.5], [124.05, 3.71, 0.99, 37.51], [184.47, 3.45, 0.53, 37.26], [277.3, 3.99, 0.19, 34.57], [415.22, 2.25, 0.04, 27.61], [618.98, 0.11, 0.37, 19.34]], "highest_potential_energy": {"eV": 44.66, "as_percent_of_the_kick": 79, "fs": 59.1, "the_struck_atom's_distance_from_its_site_Å": 3.59}, "most_kinetic_energy_of_another_atom": {"element": "Si", "eV": 18.16, "fs": 15.7}, "closest_approaches_Å": {"C–C": 1.19, "C–Si": 1.34, "Si–Si": 1.44}, "error_of_the_PAW_files_for_two_free_atoms_that_close_as_percent_of_the_kick": {"C–C": 0.1, "C–Si": 0.0, "Si–Si": 0.2}}, "what_it_leaves_in_r²SCAN": {"kick_eV": 56.3, "the_struck_atom_ends": "on its own site, 0.1 Å from its start", "empty_sites": [{"element": "C", "from_the_struck_atom's_site_Å": 4.74}], "atoms_out_of_place": 2, "those_atoms": [{"atom": "another C (number 55)", "moved_Å": 4.09, "nearest_site": "C", "from_that_site_Å": 0.93, "from_the_nearest_empty_site_or_its_periodic_image_Å": 4.09, "shares_that_site_with_number": 117, "neighbours_Å": [["C", 1.37], ["Si", 1.82], ["Si", 1.85], ["Si", 2.02]]}, {"atom": "another C (number 117)", "moved_Å": 0.51, "nearest_site": "C", "from_that_site_Å": 0.51, "from_the_nearest_empty_site_or_its_periodic_image_Å": 4.36, "shares_that_site_with_number": 55, "neighbours_Å": [["C", 1.37], ["Si", 1.82], ["Si", 1.84]]}], "atoms_that_took_a_like_atom's_site": 0, "stored_energy_eV": 11.78, "stored_as_percent_of_the_kick": 21}, "energies_by_method": {"about": "Single points in VASP, without spin, on the r²SCAN structures from the kick of 56.3 eV, each less the perfect cell's energy in the same method. They show how far the methods agree on the energies behind the threshold, and aren't thresholds themselves.", "potential_energy_of_its_highest_frame": {"r²SCAN": {"eV": 44.66}, "PBEsol": {"eV": 41.4, "percent_over_r²SCAN": -7.3}, "RPBE": {"eV": 42.36, "percent_over_r²SCAN": -5.2}, "HSE06": {"eV": 45.05, "percent_over_r²SCAN": 0.9}, "with_other_settings": {"r²SCAN on four k-points": {"eV": 44.51, "percent_over_r²SCAN": -0.3}, "r²SCAN at 900 eV, with the PAW files Si_GW, C_h_GW": {"eV": 44.72, "percent_over_r²SCAN": 0.1}}, "the_methods_agree_on_its_sign": true}, "energy_stored_in_the_relaxed_damage": {"r²SCAN": {"eV": 11.78}, "PBEsol": {"eV": 10.78, "percent_over_r²SCAN": -8.5}, "RPBE": {"eV": 11.05, "percent_over_r²SCAN": -6.2}, "HSE06": {"eV": 11.81, "percent_over_r²SCAN": 0.2}, "with_other_settings": {"r²SCAN on four k-points": {"eV": 11.76, "percent_over_r²SCAN": -0.2}, "r²SCAN at 900 eV, with the PAW files Si_GW, C_h_GW": {"eV": 11.8, "percent_over_r²SCAN": 0.1}}, "the_methods_agree_on_its_sign": true}, "spin": "In r²SCAN, a start from parallel moments on the atoms around the damage finds no lower state with spin."}, "projectiles_from_r²SCAN's_threshold_for_any_damage": {"about": "The least energy with which each could hand a free atom of this element 53.8 eV, in one head-on collision. These aren't a real ion's thresholds: it loses energy on its way in and pushes on several atoms at once, but in a compound can hand on more by way of another element's atom.", "ions_eV": {"H": 402.0, "He": 123.0, "B": 67.0, "F": 55.9, "Ar": 55.5, "As": 67.8, "Xe": 92.7}, "electron_keV": 471.0}, "structures": {"about": "Lengths are in Å, positions are Cartesian, and atoms are counted from 0.", "primitive_cell": {"symbols": ["Si", "Si", "Si", "Si", "C", "C", "C", "C"], "cell": [[3.0771, 0.0, 0.0], [-1.5386, 2.6649, 0.0], [0.0, 0.0, 10.075]], "positions": [[1.5386, 2.6649, 10.0748], [0.0, 0.0, 5.0373], [0.0, 1.7766, 2.519], [1.5386, 0.8883, 7.5565], [0.0, 0.0, 1.8881], [0.0, 0.0, 6.9256], [0.0, 1.7766, 4.4136], [1.5386, 0.8883, 9.4511]]}, "struck_atom_of_the_primitive_cell": 0, "supercell_in_primitive_vectors": [[-3, 0, 1], [3, 0, 1], [5, 4, 0]], "struck_atom_of_the_supercell": {"number": 0, "starts_at": [-4.616, 2.665, 20.15]}, "supercell_after_the_kick_of_56.3_eV": {"symbols": ["Si", "Si", "Si", "Si", "C", "C", "C", "C", "Si", "Si", "Si", "Si", "C", "C", "C", "C", "Si", "Si", "Si", "Si", "C", "C", "C", "C", "Si", "Si", "Si", "Si", "C", "C", "C", "C", "Si", "Si", "Si", "Si", "C", "C", "C", "C", "Si", "Si", "Si", "Si", "C", "C", "C", "C", "Si", "Si", "Si", "Si", "C", "C", "C", "C", "Si", "Si", "Si", "Si", "C", "C", "C", "C", "Si", "Si", "Si", "Si", "C", "C", "C", "C", "Si", "Si", "Si", "Si", "C", "C", "C", "C", "Si", "Si", "Si", "Si", "C", "C", "C", "C", "Si", "Si", "Si", "Si", "C", "C", "C", "C", "Si", "Si", "Si", "Si", "C", "C", "C", "C", "Si", "Si", "Si", "Si", "C", "C", "C", "C", "Si", "Si", "Si", "Si", "C", "C", "C", "C", "Si", "Si", "Si", "Si", "C", "C", "C", "C", "Si", "Si", "Si", "Si", "C", "C", "C", "C", "Si", "Si", "Si", "Si", "C", "C", "C", "C", "Si", "Si", "Si", "Si", "C", "C", "C", "C", "Si", "Si", "Si", "Si", "C", "C", "C", "C", "Si", "Si", "Si", "Si", "C", "C", "C", "C", "Si", "Si", "Si", "Si", "C", "C", "C", "C", "Si", "Si", "Si", "Si", "C", "C", "C", "C", "Si", "Si", "Si", "Si", "C", "C", "C", "C"], "cell": [[-9.2314, 0.0, 10.075], [9.2314, 0.0, 10.075], [9.2314, 10.6595, 0.0]], "positions": [[-4.58, 2.73, 20.16], [-6.15, 0.01, 15.12], [-6.16, 1.79, 12.59], [-4.59, 0.95, 17.64], [-6.16, 0.0, 11.97], [-6.12, 0.08, 17.0], [-6.15, 1.79, 14.49], [-4.59, 0.95, 19.54], [-1.54, 2.69, 20.15], [-3.08, 0.0, 15.12], [-3.09, 1.78, 12.6], [-1.54, 0.87, 17.64], [-3.09, 0.0, 11.97], [-3.09, 0.0, 17.01], [-3.08, 1.77, 14.49], [-1.54, 0.9, 19.53], [-3.08, 5.54, 20.23], [-4.61, 2.68, 15.12], [-4.62, 4.45, 12.6], [-3.05, 3.58, 17.66], [-4.62, 2.67, 11.97], [-4.59, 2.71, 17.01], [-4.6, 4.45, 14.5], [-3.02, 3.68, 19.55], [1.53, 2.65, 10.07], [-0.01, 0.0, 5.05], [0.0, 1.78, 2.51], [1.53, 0.91, 7.57], [-0.01, 0.0, 1.89], [-0.04, 0.08, 6.92], [0.0, 1.78, 4.41], [1.52, 0.85, 9.46], [1.55, 2.65, 20.14], [0.0, -0.01, 15.11], [0.0, 1.78, 12.6], [1.55, 0.85, 17.63], [-0.01, 0.01, 11.99], [0.0, -0.01, 17.0], [0.0, 1.77, 14.49], [1.53, 0.88, 19.52], [0.0, 5.31, 19.96], [-1.54, 2.65, 15.11], [-1.55, 4.43, 12.59], [0.01, 3.46, 17.59], [-1.54, 2.66, 11.97], [-1.55, 2.63, 17.0], [-1.54, 4.42, 14.48], [0.01, 3.51, 19.48], [-1.76, 7.93, 20.28], [-3.05, 5.33, 15.14], [-3.08, 7.1, 12.61], [-1.36, 6.12, 17.69], [-3.08, 5.33, 11.96], [-3.01, 5.35, 17.05], [-3.06, 7.1, 14.51], [1.5, 8.37, 17.85], [4.62, 2.66, 20.15], [3.08, -0.02, 15.1], [3.08, 1.78, 12.6], [4.62, 0.85, 17.63], [3.08, 0.01, 11.99], [3.08, -0.02, 17.0], [3.09, 1.76, 14.49], [4.6, 0.89, 19.53], [3.09, 5.31, 20.15], [1.55, 2.64, 15.1], [1.55, 4.43, 12.57], [3.13, 3.47, 17.63], [1.54, 2.65, 11.96], [1.57, 2.62, 16.99], [1.56, 4.41, 14.45], [3.09, 3.53, 19.52], [1.51, 8.0, 19.83], [0.02, 5.28, 15.06], [-0.02, 7.09, 12.57], [1.6, 5.91, 17.57], [0.0, 5.31, 11.95], [0.04, 5.18, 16.9], [-0.02, 7.06, 14.45], [1.58, 6.13, 19.45], [-0.06, 10.65, 20.2], [-1.52, 7.97, 15.14], [-1.54, 9.76, 12.6], [-0.17, 9.07, 17.79], [-1.55, 7.99, 11.96], [-1.49, 7.96, 17.06], [-1.53, 9.75, 14.51], [-0.22, 8.86, 19.65], [7.69, 2.67, 20.15], [6.16, -0.01, 15.12], [6.16, 1.78, 12.59], [7.66, 0.94, 17.63], [6.16, 0.0, 11.97], [6.16, -0.02, 17.01], [6.17, 1.76, 14.49], [7.67, 0.9, 19.53], [6.15, 5.33, 20.15], [4.63, 2.64, 15.11], [4.61, 4.44, 12.6], [6.15, 3.56, 17.63], [4.62, 2.67, 11.96], [4.65, 2.61, 17.0], [4.63, 4.42, 14.48], [6.15, 3.56, 19.53], [4.65, 8.0, 20.19], [3.11, 5.29, 15.08], [3.08, 7.09, 12.57], [4.62, 6.21, 17.64], [3.08, 5.32, 11.95], [3.17, 5.21, 16.97], [3.1, 7.07, 14.45], [4.62, 6.22, 19.53], [3.1, 10.71, 20.19], [1.54, 7.94, 14.97], [1.53, 9.78, 12.59], [3.21, 9.07, 17.77], [1.53, 7.99, 11.97], [1.56, 7.54, 16.76], [1.54, 9.76, 14.51], [3.19, 8.96, 19.62], [9.23, 5.32, 20.14], [7.7, 2.67, 15.1], [7.68, 4.46, 12.57], [9.23, 3.56, 17.62], [7.69, 2.68, 11.96], [7.69, 2.7, 16.99], [7.7, 4.45, 14.47], [9.23, 3.55, 19.52], [7.69, 7.99, 20.15], [6.16, 5.33, 15.11], [6.13, 7.12, 12.65], [7.7, 6.22, 17.63], [6.13, 5.35, 12.02], [6.16, 5.33, 17.0], [6.13, 7.11, 14.53], [7.69, 6.22, 19.53], [6.16, 10.67, 20.16], [4.6, 8.0, 15.13], [4.6, 9.77, 12.6], [6.15, 8.88, 17.64], [4.6, 8.0, 11.96], [4.57, 8.01, 17.02], [4.61, 9.77, 14.5], [6.17, 8.89, 19.53], [12.29, 5.33, 20.14], [10.77, 2.68, 15.1], [10.74, 4.46, 12.54], [12.32, 3.57, 17.63], [10.76, 2.67, 11.95], [10.78, 2.68, 17.0], [10.76, 4.45, 14.45], [12.31, 3.55, 19.52], [10.75, 8.0, 20.15], [9.23, 5.34, 15.1], [9.23, 7.13, 12.54], [10.78, 6.22, 17.62], [9.18, 5.36, 11.84], [9.24, 5.34, 16.99], [9.23, 7.11, 14.46], [10.76, 6.22, 19.52], [9.22, 10.66, 20.15], [7.69, 7.99, 15.11], [7.68, 9.79, 12.62], [9.23, 8.87, 17.63], [7.65, 8.01, 12.05], [7.69, 7.99, 17.0], [7.69, 9.78, 14.51], [9.22, 8.88, 19.53], [13.79, 8.02, 20.15], [12.31, 5.34, 15.09], [12.28, 7.12, 12.55], [13.87, 6.22, 17.63], [12.3, 5.33, 11.95], [12.32, 5.34, 16.99], [12.31, 7.11, 14.47], [13.8, 6.25, 19.52], [12.3, 10.66, 20.15], [10.77, 7.99, 15.09], [10.77, 9.74, 12.56], [12.31, 8.87, 17.63], [10.76, 7.99, 11.87], [10.77, 7.99, 16.99], [10.77, 9.76, 14.48], [12.27, 8.89, 19.52], [15.36, 10.67, 20.16], [13.85, 7.99, 15.11], [13.85, 9.77, 12.6], [15.38, 8.85, 17.65], [13.86, 7.99, 11.99], [13.85, 7.98, 16.99], [13.85, 9.76, 14.49], [15.3, 8.91, 19.53]]}}, "run_times": ["r²SCAN relaxation of the crystal's own cell in VASP (8 atoms): 116 s on 16 vCPUs (AMD EPYC).", "r²SCAN relaxation in VASP (192 atoms): 622 s on 32 vCPUs (AMD EPYC).", "a leg of a r²SCAN trajectory in VASP, 29 runs (192 atoms): 458 to 3,793 s each on 32 vCPUs (AMD EPYC, Intel Xeon).", "r²SCAN relaxation after a trajectory, in VASP, 2 runs (192 atoms): 362 to 658 s each on 32 vCPUs (AMD EPYC).", "single points in VASP (r²SCAN, PBEsol, RPBE), 3 runs (192 atoms): 210 to 808 s each on 32 vCPUs (AMD EPYC, Intel Xeon).", "single point in VASP (r²SCAN), 7 runs (192 atoms): 264 to 607 s each on 32 vCPUs (AMD EPYC).", "single points in VASP (r²SCAN, HSE06), 3 runs (192 atoms): 1,254 to 1,263 s each on 32 vCPUs (AMD EPYC).", "r²SCAN single point in VASP, with Bader's charges by critic2 (192 atoms): 201 s on 32 vCPUs (AMD EPYC)."]}